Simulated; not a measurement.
{"formula": "C18H14FNO4", "space_group": "P2_1", "property": "refractive index and optical absorption", "method": {"name": "r²SCAN+rVV10 by independent particles, moved to HSE06's gap, without excitons, local fields, phonons or spin–orbit coupling", "program": "dft", "known_error": "In our tests on three crystals of molecules or rare-gas atoms the refractive index was 6 to 9% too high, partly because their relaxed cells are denser than the measured ones."}, "notes": ["Local fields, which are strong in a molecule or a molecular ion, would lower the index most along its bonds, and can halve the birefringence, though they hardly changed a carbonate's.", "The onsets rest on HSE06's gap, which is too narrow in such crystals, and leave out excitons, which lower a real edge and so take back much of that error, or reverse it. In our two tests, that gap lay 0.3 and 0.4 eV above the measured edge of absorption.", "The remaining notes are on the crystal's structure and ground state.", "In a crystal of molecules, the gap in r²SCAN+rVV10 was typically 35 to 45% narrower than by G₀W₀ in our tests."], "values": {"refractive_index_at_long_wavelengths": 1.75, "electronic_permittivity": 3.05, "refractive_index_at_589_nm": 1.79, "refractive_index_at_589_nm_by_polarisation": {"at 22° from a": 1.64, "along b": 1.81, "at 28° from c": 1.9}, "birefringence_at_long_wavelengths": 0.24, "birefringence_at_589_nm": 0.268, "abbe_number": 26, "onset_of_direct_absorption_at_1_per_μm_eV": 4.17, "onset_above_band_gap_eV": 0.11, "onset_of_direct_absorption_at_10_per_μm_eV": 4.81, "direct_absorption_at_589_nm_per_μm": 0, "efficiency_of_an_ideal_solar_cell_0.5_μm_thick_by_direct_absorption_percent": 0.0}, "structure": {"cell": {"a": 7.446, "b": 6.864, "c": 13.647, "beta": 95.84}, "sites": [["C", "2a", 0.0192, 0.0099, 0.1843], ["C", "2a", 0.0155, 0.3193, 0.8428], ["C", "2a", 0.0257, 0.6657, 0.2217], ["C", "2a", 0.0954, 0.0424, 0.2811], ["C", "2a", 0.1148, 0.0436, 0.9169], ["C", "2a", 0.1016, 0.6943, 0.3165], ["C", "2a", 0.1123, 0.8747, 0.5227], ["C", "2a", 0.1338, 0.8881, 0.3452], ["C", "2a", 0.2123, 0.8776, 0.6236], ["C", "2a", 0.3417, 0.0504, 0.637], ["C", "2a", 0.3878, 0, 0.4568], ["C", "2a", 0.379, 0.6148, 0.0756], ["C", "2a", 0.3841, 0.4319, 0.1186], ["C", "2a", 0.4373, 0.0685, 0.7394], ["C", "2a", 0.4449, 0.25, 0.7858], ["C", "2a", 0.4749, 0.0263, 0.5601], ["C", "2a", 0.4626, 0.7752, 0.1213], ["C", "2a", 0.476, 0.4101, 0.2119], ["H", "2a", 0.0122, 0.6299, 0.8658], ["H", "2a", 0.0613, 0.96, 0.9752], ["H", "2a", 0.1253, 0.1893, 0.3063], ["H", "2a", 0.1146, 0.8764, 0.6774], ["H", "2a", 0.1335, 0.5748, 0.3671], ["H", "2a", 0.2588, 0.0175, 0.9129], ["H", "2a", 0.2646, 0.1843, 0.6207], ["H", "2a", 0.2886, 0.7406, 0.6315], ["H", "2a", 0.3152, 0.3115, 0.0798], ["H", "2a", 0.3791, 0.3739, 0.7483], ["H", "2a", 0.4417, 0.3966, 0.4226], ["H", "2a", 0.4566, 0.9156, 0.0849], ["H", "2a", 0.4327, 0.6487, 0.441], ["H", "2a", 0.4782, 0.2678, 0.2469], ["O", "2a", 0.017, 0.9928, 0.8244], ["O", "2a", 0.0459, 0.3295, 0.4936], ["O", "2a", 0.0855, 0.2477, 0.9322], ["O", "2a", 0.4668, 0.0406, 0.3857], ["N", "2a", 0.2136, 0.922, 0.4442], ["F", "2a", 0.289, 0.6374, 0.9848]], "relaxed_in": "r²SCAN+rVV10", "starting_structure": "a measured one from the Crystallography Open Database"}, "ground_state": {"method": "r²SCAN+rVV10", "program": "dft", "energy_above_hull_meV_per_atom": 258, "magnetic_order": "none"}, "notes_on_the_results": {"notes": ["Every transition is moved up by 0.95 eV, which makes the least direct gap 4.06 eV, as in HSE06. That is also its band gap.", "The transition across r²SCAN+rVV10's least direct gap, at Γ, is forbidden or nearly so: its Kane energy 2|p|²/m is under 0.01 eV. The first transition at that point whose mean Kane energy is 1 eV or more lies 1.92 eV higher.", "Some polarisation reaches 1 per μm at 4.09 eV, and each has done so by 4.68 eV. But they don't all reach it at once until 4.89 eV.", "Up to 11 eV, the mean ε₂, smoothed by 0.1 eV, has peaks of 2.5 at 5.1 eV, 5.0 at 6.2 eV and 1.0 at 8.2 eV.", "The remaining notes are on the crystal's structure and ground state.", "Its volume ends 9% smaller than in the measured structure from which it began. The calculation leaves out thermal and zero-point expansion."]}, "run_times": {"this_property": ["HSE06 single point with band energies (76 atoms, 8 k-points, bands at 4 k-points): 63 s on 16 vCPUs (Intel Xeon).", "r²SCAN+rVV10 single point with independent-particle optics (76 atoms, 24 k-points, 296 bands, k·p interpolation between the k-points): 90 s on 16 vCPUs (Intel Xeon).", "r²SCAN+rVV10 single point with independent-particle optics (76 atoms, 24 k-points, 1 k-point for the optics, 104 empty bands): 1.7 min on 16 vCPUs (Intel Xeon).", "Together these used 68 vCPU-minutes."]}}